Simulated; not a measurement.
{"formula": "La3CrS6", "space_group": "Pnnm", "property": "band gap", "method": {"name": "HSE06, without phonons or spin–orbit coupling", "program": "dft", "known_error": "In our tests on 44 magnetic insulators of 3d metals, HSE06 missed the measured gap, mostly an edge of absorption, by 0.7 eV on average, and was usually too wide."}, "notes": ["The least direct gap is taken within one spin.", "HSE06 can open a false gap in a magnetic chalcogenide, pnictide or intermetallic compound of V, Cr, Fe, Co or Ni that is really a metal, or make a real gap far too wide: in one of our tests three times the measured one.", "The remaining notes are on the crystal's structure and ground state.", "r²SCAN can choose the wrong magnetic order, or give one to a crystal that really has none."], "caution": "The crystal's structure or ground state is in some doubt; see the notes after the results.", "structure": {"cell": {"a": 13.889, "b": 16.445, "c": 3.97}, "sites": [["La", "4g", 0.2395, 0.0967, 0], ["La", "4g", 0.3223, 0.8526, 0], ["La", "4g", 0.4468, 0.2848, 0], ["Cr", "2a", 0, 0, 0], ["Cr", "2c", 0, 0.5, 0], ["S", "4g", 0.0989, 0.2449, 0], ["S", "4g", 0.1245, 0.902, 0], ["S", "4g", 0.1738, 0.4813, 0], ["S", "4g", 0.189, 0.7109, 0], ["S", "4g", 0.4221, 0.5704, 0], ["S", "4g", 0.4763, 0.0946, 0]], "relaxed_in": "r²SCAN", "starting_structure": "a calculated one from the Materials Project"}, "values": {"band_gap_eV": 1.07, "gap_type": "between opposite spins", "valence_top_at": "Γ", "conduction_bottom_at": "Γ", "least_direct_gap_eV": 1.19, "least_direct_gap_at": "Γ"}, "ground_state": {"method": "r²SCAN", "program": "dft", "energy_above_hull_meV_per_atom": 23, "band_gap_eV": 0.71, "magnetic_order": "ferromagnetic", "kind_of_order_is_decided_in_this_method": false}, "notes_on_the_results": {"notes": ["The valence top is in the majority spin, and the conduction bottom in the other.", "The remaining notes are on the crystal's structure and ground state.", "The magnetic order is undecided, since the lowest states are too close to rank with confidence.", "The gap depends on the order: in r²SCAN and on the same k-points, another state, with opposed spins and no net moment, has a gap that is 0.09 eV wider."]}, "run_times": {"this_property": ["HSE06 single point with band energies, 2 runs (40 atoms, 10 k-points, bands at 3 k-points, spin-polarised): 93 s to 1.7 min each on 32 vCPUs (AMD EPYC).", "PBEsol+U single point, 6 runs (40 atoms, 4 k-points, spin-polarised): 20 to 27 s each on 4 vCPUs (AMD EPYC), summing to 2.5 min.", "PBEsol+U search for the lowest filling of the orbitals (40 atoms, 4 k-points, spin-polarised, light settings): 3.1 min on 4 vCPUs (AMD EPYC).", "Together these used 2.1 vCPU-hours."]}}